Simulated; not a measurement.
{"material": "amorphous Bi₅₀La₅₀ oxide", "nominal_atomic_percent": {"Bi": 20.0, "La": 20.0, "O": 60.0}, "how_its_cells_were_made": "The learned potential PET-MAD-S 1.6 cooled 6 melts of about 100 atoms (starting temperature 3900 to 4300 K) at 87 to 96 K/ps, with its pressure corrected to DFT's, to 45% of their starting temperature, and then to 300 K in a few ps. VASP, in r²SCAN+rVV10 without spin, then relaxed each glass's atoms and volume at 0 K. Springs kept the hot anions from pairing. So fast a quench leaves more disorder than a real glass has, and the composition may really crystallise or unmix.", "cell": "Number 5 of 6. One cell's values scatter about the glass's.", "atoms_in_the_cell": {"Bi": 20, "La": 20, "O": 60}, "structure": {"method": "A learned potential's quench, last relaxed in r²SCAN+rVV10 by our DFT code.", "cubic_cell_side_angstrom": 12.406, "positions_angstrom": {"Bi": [[9.07, 12.33, 10.69], [9.77, 4.27, 9.39], [6.41, 4.05, 6.95], [5.62, 3.85, 1.8], [1.85, 6.47, 7.3], [6.12, 8.32, 7.61], [2.36, 0.95, 11.36], [2.01, 4.0, 1.72], [12.1, 0.63, 8.79], [5.97, 10.38, 3.01], [2.62, 6.69, 11.06], [11.96, 9.2, 7.36], [4.32, 5.4, 4.53], [2.87, 10.08, 9.01], [11.19, 6.74, 4.0], [11.89, 4.19, 6.63], [0.85, 12.39, 5.84], [12.26, 10.66, 11.93], [12.01, 2.27, 3.69], [9.02, 1.21, 6.62]], "La": [[9.01, 3.84, 3.33], [3.12, 9.02, 4.96], [9.2, 8.65, 1.18], [1.68, 7.5, 1.76], [11.37, 5.61, 0.63], [6.68, 9.98, 10.94], [5.74, 7.32, 1.04], [5.94, 1.87, 9.67], [3.38, 10.31, 0.24], [3.21, 2.38, 7.27], [9.08, 9.97, 5.08], [5.63, 0.68, 0.64], [6.45, 1.49, 4.23], [11.55, 2.06, 12.23], [3.13, 0.15, 3.37], [8.19, 3.64, 12.23], [12.35, 10.3, 3.14], [9.34, 0.01, 1.87], [5.9, 11.64, 6.98], [7.36, 6.89, 4.31]], "O": [[4.94, 3.64, 8.43], [0.8, 6.8, 12.01], [7.4, 2.57, 2.04], [3.13, 0.21, 0.94], [8.21, 2.75, 5.51], [11.69, 12.08, 1.02], [1.58, 4.24, 6.74], [1.65, 1.26, 9.03], [9.11, 10.75, 12.12], [11.99, 2.1, 5.75], [2.9, 6.68, 5.51], [5.14, 2.98, 5.72], [3.55, 7.94, 0.11], [4.59, 0.66, 8.0], [11.41, 7.87, 1.78], [0.7, 3.74, 0.14], [7.35, 1.09, 7.85], [9.53, 7.7, 5.04], [9.57, 6.06, 2.73], [8.04, 12.13, 5.5], [12.27, 6.41, 6.64], [5.73, 10.4, 0.77], [8.02, 3.27, 9.88], [1.54, 8.76, 6.93], [10.27, 3.55, 1.21], [9.86, 5.2, 11.24], [6.99, 0.0, 11.01], [4.45, 9.86, 10.41], [4.91, 7.14, 3.47], [1.17, 9.87, 1.11], [0.65, 5.42, 2.44], [0.31, 0.26, 3.77], [4.28, 0.63, 10.91], [3.81, 10.23, 2.77], [11.0, 2.71, 9.99], [10.07, 1.58, 3.48], [1.22, 8.49, 3.74], [11.37, 10.27, 5.62], [5.89, 2.81, 12.14], [9.24, 1.31, 12.21], [1.78, 11.31, 11.07], [1.92, 10.93, 4.79], [9.82, 10.33, 2.9], [11.07, 4.49, 4.68], [7.07, 12.19, 2.45], [7.41, 8.14, 12.09], [4.4, 9.47, 7.23], [7.4, 8.34, 2.54], [5.14, 11.93, 4.69], [6.9, 8.9, 5.76], [6.89, 5.33, 0.88], [2.07, 8.3, 9.77], [2.45, 1.28, 5.38], [0.1, 10.91, 8.46], [5.65, 5.94, 6.1], [7.04, 9.99, 8.5], [11.7, 0.13, 10.77], [3.24, 5.48, 1.02], [6.68, 4.68, 3.75], [4.78, 1.72, 2.68]]}}, "density": {"method": "The volume that VASP's r²SCAN+rVV10 gave after the learned potential's quench.", "known_error": "It was 4% from the measured density (root mean square) in 45 oxide glasses and dense films.", "g_per_cm3": 6.89}, "thermal_conductivity": {"method": "Calculated by the harmonic theory of Allen and Feldman, in r²SCAN+rVV10 without spin, by our plane-wave PAW DFT code. That relaxed the cell's atoms again at its volume, to 0.003 eV/Å, and found its force constants by perturbation theory, at 500 eV and Γ. They were interpolated to 4×4×4 wavevectors, with the long-ranged forces of the Born charges. A mode's diffusivity sums its couplings to the others by the heat flux, and we gave that sum's delta function a Gaussian's standard deviation of 0.75 meV, which is four spacings of the lower half of the modes. The modes have Bose–Einstein statistics, and the structure is frozen at every temperature. Anharmonicity, the long free paths of sound waves, any electrons' heat and a film's interfaces are left out.", "known_error": "It usually reads low, and it failed its check on films. For about 55 bulk oxide glasses at room temperature, it gave a median 0.8 of the measured value, and 0.65 to 1.1 for eight in ten. About a quarter of those were measured as diffusivities, which we multiplied by our own heat capacities. For 19 oxide and nitride films the median was 0.8 too, but that range was 0.5 to 1.6, and it predicted the changes between one laboratory's films no better than assuming none. In–Zn and In–Ga–Zn oxides read 0.45 to 0.75, and no oxide of Hf or Zr could be checked. Other temperatures are nearly unchecked, and the cold values can be much lower still, as Si₃N₄'s was at 100 K.", "cautions": ["Some of these results are doubtful; see the notes after them."], "at_300_k_w_per_m_k": 0.502, "along_x_y_and_z_at_300_k_w_per_m_k": [0.504, 0.528, 0.474], "by_temperature_w_per_m_k": {"100 K": 0.294, "150 K": 0.38, "200 K": 0.438, "250 K": 0.476, "300 K": 0.502, "400 K": 0.532, "500 K": 0.548, "600 K": 0.557}, "notes_on_the_results": {"cautions": ["In this cell, some interpolated modes away from Γ are imaginary, and are left out."]}}, "dielectric_response": {"method": "Perturbation theory in r²SCAN+rVV10 by our DFT code, on a shifted 2×2×2 mesh, with the ions' part from the harmonic modes at Γ. One soft mode can dominate that part in a cell.", "known_error": "These weren't themselves checked against measurements. In 356 oxide cells both constants were a median 2% above those of a method in VASP, whose static constant erred by about 25% against measured oxides. That one was 1.6 to 1.8 times too high for five of nine films with much La or Zr, and only 0.4 to 0.6 of the four highest measured constants, those of Nb₂O₅, SrTa₂O₆, LaLuO₃ and a bismuth borate.", "electronic_dielectric_constant": 4.39, "static_dielectric_constant": 25.0, "mean_born_charges_e": {"Bi": 3.35, "La": 4.11, "O": -2.48}}, "run_times": ["r²SCAN+rVV10 relaxation, perturbation theory with a field and Allen–Feldman sums in our DFT code (100 atoms): 955 s on 16 vCPUs (AMD EPYC)."]}